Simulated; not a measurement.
{"material": "Cu(111) on VN(001) (rock salt structure)", "family": "metal films on conducting carbides and nitrides", "design": {"metal": "Cu(111)", "substrate": "VN(001)"}, "interface": "Cu(111) on VN(001) (rock salt structure)", "metal_structure": "fcc", "model": "A clean film on a clean face, at 0 K. It is strained to a common cell with at least six of its atoms to a layer, and never to a smaller one or a multiple of that, even where the two lattices match, so it usually meets the face at many different sites. The work of adhesion is the work to part them, or twice the metal's surface energy if that is less. The contact angle follows from it by the Young–Dupré equation.", "method": "r²SCAN+rVV10 with PAW at 450 eV, in the DFT code. The learned potential PET-MAD searched for the face's reconstruction and the film's placing, and DFT relaxed the lowest that it found, with the ceramic's lower half held and the film's outer layers rigid. There is no dipole correction. Each material's crystal and surface energy, and an insulator's band edges, were calculated once beforehand, and aren't among this design's timed runs.", "check_against_measurements": {"summary": "The work of adhesion was compared with published wetting, mostly read at second hand (Samsonov 1980, Xiao 1996, Nicholas 1998, Frage 2002, and others). Nearly all is of liquid drops, whose works were divided by 0.78, the median ratio of the liquids' measured tensions to the calculated surface energies. Only six pairs on these crystals were scored, too few for a verdict. Changes between Ag, Cu, Co and Ni on TiN were 0.89 J/m² off, against 1.68 for predicting none. The one change of substrate was 2.7 J/m² off, against a single doubtful angle for Co on ZrN, so the least change is supported only for a change of metal. On TiN and TiC, Ag, Cu, Co and Sn came out 0.5 to 1.2 J/m² too high. Pairs that reacted in the laboratory or were disputed were left out, though some are allowed here, such as Co on TiC. The angle was not scored, and the height is unchecked. Those six are all on the rock salt structure. Two that were found later, Cu on Mo₂C and Ag on Ti₂SnC, were missed by 0.1 and 0.2 J/m². The second was calculated to wet fully, so its value is just twice silver's surface energy. The other structures are unchecked, as are films of Sb, Bi and compounds.", "properties": {"work of adhesion": {"bar": "missed, with an error in a change of 1.30 J/m² where at most 0.45 was allowed, on 4 independent changes where 8 were needed", "least_change_taken_as_resolved": "1.5 J/m²"}}}, "work_of_adhesion_J_per_m2": 1.78, "work_to_part_J_per_m2": 1.78, "work_to_part_before_sides_relax_J_per_m2": 1.98, "work_to_part_by_PET_MAD_J_per_m2": 1.32, "given_back_as_sides_relax_J_per_m2": {"film": 0.08, "ceramic": 0.12}, "contact_angle_degrees": 92, "metal_surface_energy_J_per_m2": 1.85, "ceramic_surface_energy_mean_of_both_faces_J_per_m2": 1.33, "first_layer_above_highest_ceramic_atom_angstrom": 2.22, "first_layer_to_nearest_ceramic_atom": {"Cu–V": {"least_angstrom": 2.63, "mean_angstrom": 2.74, "film_atoms": 15, "film_atoms_near_the_least": 15, "near_means_within_angstrom": 0.35}, "Cu–N": {"least_angstrom": 2.09, "mean_angstrom": 2.55, "film_atoms": 15, "film_atoms_near_the_least": 5, "near_means_within_angstrom": 0.35}}, "in_the_top_angstrom_of_a_cell_of_the_bare_face": "1 N and 1 V", "area_angstrom2": 83.8, "film_principal_strains": [0.028, -0.0108], "angle_as_laid_between_film_shortest_in_plane_bond_and_face_shortest_repeat_degrees": 4.4, "k_mesh": [3, 3, 1], "structure_relaxed_by_PET_MAD": {"cell_angstrom": [[2.894, 8.682, 0.0], [-8.682, 2.894, 0.0], [0.0, 0.0, 25.887]], "elements": ["V", "V", "V", "V", "V", "V", "V", "V", "V", "V", "N", "N", "N", "N", "N", "N", "N", "N", "N", "N", "V", "V", "V", "V", "V", "V", "V", "V", "V", "V", "N", "N", "N", "N", "N", "N", "N", "N", "N", "N", "V", "V", "V", "V", "V", "V", "V", "V", "V", "V", "N", "N", "N", "N", "N", "N", "N", "N", "N", "N", "V", "V", "V", "V", "V", "V", "V", "V", "V", "V", "N", "N", "N", "N", "N", "N", "N", "N", "N", "N", "Cu", "Cu", "Cu", "Cu", "Cu", "Cu", "Cu", "Cu", "Cu", "Cu", "Cu", "Cu", "Cu", "Cu", "Cu", "Cu", "Cu", "Cu", "Cu", "Cu", "Cu", "Cu", "Cu", "Cu", "Cu", "Cu", "Cu", "Cu", "Cu", "Cu", "Cu", "Cu", "Cu", "Cu", "Cu", "Cu", "Cu", "Cu", "Cu", "Cu", "Cu", "Cu", "Cu", "Cu", "Cu", "Cu", "Cu", "Cu", "Cu", "Cu", "Cu", "Cu", "Cu", "Cu", "Cu", "Cu", "Cu", "Cu", "Cu", "Cu"], "positions_angstrom": [[-4.327, 4.339, 5.735], [-4.327, 7.233, 5.735], [-4.327, 10.127, 5.735], [-1.433, 4.339, 5.735], [-1.433, 7.233, 5.735], [-4.327, 1.445, 5.735], [-7.221, 4.339, 5.735], [-7.221, 7.233, 5.735], [1.461, 7.233, 5.735], [-1.433, 1.445, 5.735], [-5.777, 5.787, 5.5], [-5.777, 8.681, 5.5], [-8.671, 2.893, 5.5], [-2.883, 5.787, 5.5], [-2.883, 8.681, 5.5], [-5.777, 2.893, 5.5], [0.011, 2.893, 5.5], [0.011, 5.787, 5.5], [0.011, 8.681, 5.5], [-2.883, 2.893, 5.5], [-5.788, 2.894, 7.63], [-5.788, 5.788, 7.63], [-5.788, 8.682, 7.63], [-2.894, 2.894, 7.63], [-2.894, 5.788, 7.63], [-2.894, 8.682, 7.63], [0.0, 0.0, 7.63], [-0.0, 2.894, 7.63], [-0.0, 5.788, 7.63], [-0.0, 8.682, 7.63], [-4.341, 4.341, 7.63], [-4.341, 7.235, 7.63], [-4.341, 10.129, 7.63], [-1.447, 4.341, 7.63], [-1.447, 7.235, 7.63], [-4.341, 1.447, 7.63], [-7.235, 4.341, 7.63], [1.447, 4.341, 7.63], [1.447, 7.235, 7.63], [-1.447, 1.447, 7.63], [-4.277, 4.292, 9.864], [-4.406, 7.289, 9.912], [-4.272, 10.071, 9.904], [-1.52, 4.407, 9.868], [-1.408, 7.187, 9.896], [-4.401, 1.488, 9.872], [-7.3, 4.393, 9.852], [1.512, 4.309, 9.857], [1.41, 7.296, 9.881], [-1.369, 1.403, 9.862], [-5.76, 5.765, 9.708], [-5.805, 8.719, 9.709], [0.044, -0.038, 9.706], [-2.937, 5.832, 9.713], [-2.871, 8.647, 9.72], [-5.814, 2.918, 9.711], [-0.027, 2.938, 9.704], [0.025, 5.773, 9.705], [-0.023, 8.709, 9.709], [-2.863, 2.863, 9.712], [-5.701, 2.865, 11.725], [-5.894, 5.816, 11.723], [-5.871, 8.62, 11.732], [-2.947, 2.933, 11.718], [-2.874, 5.704, 11.726], [-2.823, 8.758, 11.747], [-8.724, 2.971, 11.715], [0.049, 2.844, 11.707], [0.033, 5.854, 11.716], [-0.019, 8.599, 11.723], [-4.366, 4.364, 11.844], [-4.359, 7.238, 11.83], [-4.344, 10.114, 11.825], [-1.422, 4.325, 11.854], [-1.458, 7.202, 11.899], [-4.293, 1.437, 11.875], [-7.225, 4.303, 11.833], [-7.283, 7.236, 11.858], [1.464, 7.265, 11.887], [-1.464, 1.468, 11.855], [-0.622, 11.816, 14.347], [-0.843, 9.324, 14.24], [1.829, 15.501, 14.094], [1.652, 12.95, 13.986], [-2.721, 13.164, 14.265], [-2.933, 10.66, 14.323], [-3.135, 8.154, 14.356], [-0.429, 14.32, 14.373], [-4.849, 14.501, 14.293], [-5.029, 12.013, 14.291], [-5.21, 9.507, 14.251], [-2.515, 15.677, 14.242], [1.486, 10.388, 14.004], [-7.366, 10.764, 14.118], [-4.668, 16.972, 14.238], [0.26, 12.981, 16.313], [0.061, 10.457, 16.279], [-0.151, 7.944, 16.222], [2.52, 14.121, 16.196], [-1.905, 14.345, 16.318], [-2.086, 11.838, 16.326], [-2.26, 9.326, 16.329], [0.45, 15.499, 16.323], [-4.02, 15.687, 16.308], [-4.209, 13.181, 16.321], [-4.41, 10.673, 16.322], [-1.713, 16.849, 16.317], [-6.365, 14.51, 16.198], [-6.547, 12.008, 16.227], [-6.723, 9.507, 16.271], [1.087, 14.164, 18.332], [0.894, 11.656, 18.332], [0.701, 9.148, 18.332], [0.508, 6.639, 18.332], [-1.035, 15.514, 18.332], [-1.228, 13.006, 18.332], [-1.421, 10.498, 18.332], [-1.614, 7.99, 18.332], [-3.158, 16.865, 18.332], [-3.35, 14.357, 18.332], [-3.543, 11.849, 18.332], [-3.736, 9.34, 18.332], [-5.473, 15.707, 18.332], [-5.666, 13.199, 18.332], [-5.859, 10.691, 18.332], [-0.585, 11.72, 20.387], [-0.778, 9.212, 20.387], [1.923, 15.386, 20.387], [1.73, 12.878, 20.387], [-2.707, 13.07, 20.387], [-2.9, 10.562, 20.387], [-3.093, 8.054, 20.387], [-0.392, 14.228, 20.387], [-4.83, 14.421, 20.387], [-5.023, 11.913, 20.387], [-5.216, 9.405, 20.387], [-2.514, 15.579, 20.387], [1.537, 10.369, 20.387], [-7.338, 10.755, 20.387], [-4.637, 16.929, 20.387]]}, "structure_relaxed_by_DFT": {"cell_angstrom": [[2.894, 8.682, 0.0], [-8.682, 2.894, 0.0], [0.0, 0.0, 25.887]], "elements": ["V", "V", "V", "V", "V", "V", "V", "V", "V", "V", "N", "N", "N", "N", "N", "N", "N", "N", "N", "N", "V", "V", "V", "V", "V", "V", "V", "V", "V", "V", "N", "N", "N", "N", "N", "N", "N", "N", "N", "N", "V", "V", "V", "V", "V", "V", "V", "V", "V", "V", "N", "N", "N", "N", "N", "N", "N", "N", "N", "N", "V", "V", "V", "V", "V", "V", "V", "V", "V", "V", "N", "N", "N", "N", "N", "N", "N", "N", "N", "N", "Cu", "Cu", "Cu", "Cu", "Cu", "Cu", "Cu", "Cu", "Cu", "Cu", "Cu", "Cu", "Cu", "Cu", "Cu", "Cu", "Cu", "Cu", "Cu", "Cu", "Cu", "Cu", "Cu", "Cu", "Cu", "Cu", "Cu", "Cu", "Cu", "Cu", "Cu", "Cu", "Cu", "Cu", "Cu", "Cu", "Cu", "Cu", "Cu", "Cu", "Cu", "Cu", "Cu", "Cu", "Cu", "Cu", "Cu", "Cu", "Cu", "Cu", "Cu", "Cu", "Cu", "Cu", "Cu", "Cu", "Cu", "Cu", "Cu", "Cu"], "positions_angstrom": [[-4.327, 4.339, 5.735], [-4.327, 7.233, 5.735], [-4.327, 10.127, 5.735], [-1.433, 4.339, 5.735], [-1.433, 7.233, 5.735], [-4.327, 1.445, 5.735], [-7.221, 4.339, 5.735], [-7.221, 7.233, 5.735], [1.461, 7.233, 5.735], [-1.433, 1.445, 5.735], [-5.777, 5.787, 5.5], [-5.777, 8.681, 5.5], [-8.671, 2.893, 5.5], [-2.883, 5.787, 5.5], [-2.883, 8.681, 5.5], [-5.777, 2.893, 5.5], [0.011, 2.893, 5.5], [0.011, 5.787, 5.5], [0.011, 8.681, 5.5], [-2.883, 2.893, 5.5], [-5.788, 2.894, 7.63], [-5.788, 5.788, 7.63], [-5.788, 8.682, 7.63], [-2.894, 2.894, 7.63], [-2.894, 5.788, 7.63], [-2.894, 8.682, 7.63], [0.0, 0.0, 7.63], [0.0, 2.894, 7.63], [0.0, 5.788, 7.63], [0.0, 8.682, 7.63], [-4.341, 4.341, 7.63], [-4.341, 7.235, 7.63], [-4.341, 10.129, 7.63], [-1.447, 4.341, 7.63], [-1.447, 7.235, 7.63], [-4.341, 1.447, 7.63], [-7.235, 4.341, 7.63], [1.447, 4.341, 7.63], [1.447, 7.235, 7.63], [-1.447, 1.447, 7.63], [-4.213, 4.348, 9.789], [-4.465, 7.223, 9.797], [-4.209, 10.108, 9.771], [-1.58, 4.358, 9.769], [-1.375, 7.266, 9.795], [-4.458, 1.428, 9.807], [-7.328, 4.341, 9.776], [1.547, 4.337, 9.784], [1.374, 7.215, 9.802], [-1.352, 1.423, 9.771], [-5.793, 5.71, 9.699], [-5.789, 8.744, 9.695], [0.015, -0.076, 9.684], [-2.904, 5.876, 9.685], [-2.904, 8.598, 9.696], [-5.779, 2.96, 9.7], [-0.016, 2.958, 9.69], [-0.014, 5.733, 9.688], [0.006, 8.738, 9.687], [-2.897, 2.814, 9.697], [-5.668, 2.915, 11.674], [-5.953, 5.764, 11.676], [-5.909, 8.645, 11.673], [-2.973, 2.84, 11.658], [-2.89, 5.672, 11.657], [-2.83, 8.805, 11.684], [-8.691, 2.963, 11.646], [0.074, 2.879, 11.64], [0.058, 5.865, 11.64], [0.025, 8.567, 11.649], [-4.352, 4.374, 11.814], [-4.395, 7.234, 11.736], [-4.334, 10.11, 11.747], [-1.435, 4.322, 11.789], [-1.468, 7.199, 11.838], [-4.292, 1.402, 11.867], [-7.238, 4.273, 11.809], [-7.282, 7.251, 11.832], [1.49, 7.273, 11.88], [-1.446, 1.47, 11.813], [-0.59, 11.861, 14.225], [-0.809, 9.365, 14.085], [1.861, 15.53, 13.95], [1.692, 12.982, 13.869], [-2.682, 13.201, 14.146], [-2.9, 10.692, 14.204], [-3.098, 8.189, 14.235], [-0.389, 14.36, 14.255], [-4.8, 14.54, 14.168], [-4.985, 12.053, 14.159], [-5.169, 9.544, 14.113], [-2.468, 15.716, 14.082], [1.525, 10.441, 13.896], [-7.324, 10.812, 13.999], [-4.625, 17.013, 14.113], [0.294, 13.016, 16.176], [0.093, 10.491, 16.132], [-0.119, 7.982, 16.071], [2.555, 14.158, 16.054], [-1.87, 14.38, 16.175], [-2.05, 11.87, 16.187], [-2.22, 9.36, 16.184], [0.487, 15.536, 16.183], [-3.982, 15.721, 16.166], [-4.178, 13.213, 16.184], [-4.38, 10.703, 16.18], [-1.681, 16.878, 16.172], [-6.328, 14.546, 16.063], [-6.51, 12.04, 16.09], [-6.688, 9.539, 16.132], [1.122, 14.185, 18.184], [0.93, 11.677, 18.184], [0.737, 9.169, 18.184], [0.544, 6.661, 18.184], [-1.0, 15.536, 18.184], [-1.193, 13.028, 18.184], [-1.386, 10.52, 18.184], [-1.579, 8.011, 18.184], [-3.122, 16.886, 18.184], [-3.315, 14.378, 18.184], [-3.508, 11.87, 18.184], [-3.701, 9.362, 18.184], [-5.437, 15.729, 18.184], [-5.63, 13.221, 18.184], [-5.823, 10.712, 18.184], [-0.55, 11.742, 20.24], [-0.742, 9.233, 20.24], [1.958, 15.407, 20.24], [1.766, 12.899, 20.24], [-2.672, 13.092, 20.24], [-2.865, 10.584, 20.24], [-3.058, 8.076, 20.24], [-0.357, 14.25, 20.24], [-4.794, 14.442, 20.24], [-4.987, 11.934, 20.24], [-5.18, 9.426, 20.24], [-2.479, 15.6, 20.24], [1.573, 10.391, 20.24], [-7.302, 10.777, 20.24], [-4.601, 16.951, 20.24]]}, "run_times": ["search of a film's placings with PET-MAD (140 atoms): 218 s on 16 vCPUs (AMD EPYC).", "r²SCAN+rVV10 relaxation of a slab, 5 runs (60 to 140 atoms): 45 to 1,430 s each on 16 vCPUs (AMD EPYC, Intel Xeon)."]}